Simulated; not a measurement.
{"film": "amorphous Nb₂O₅", "gas": "He", "method": "Plane-wave PAW DFT in VASP 6.6.1, at Γ, in fixed periodic cells with one neutral molecule or atom of the gas. The learned potential PET-MAD-S 1.6, with D3, proposed the sites and paths, and chose the optimiser's steps. Any structure here was then relaxed on r²SCAN+rVV10's own forces, with a cutoff of 400 eV and VASP's standard PAW datasets for most non-metals. Those settings also gave the vibrations, and leave multiple bonds such as N₂'s about 1% too long. Energies are single points at those structures, with more accurate datasets and a cutoff of 600 eV, in r²SCAN+rVV10, rev-vdW-DF2, PBE0-D3(BJ) and r²SCAN. The last lacks long-range dispersion, and any of them may prefer another site or path than the first's. Spin is assumed to be absent. Energies have no zero-point or thermal term, unless they say so.", "cells": "The film is modelled by 6 periodic cells, with no surface, which were chosen from 8 for a low energy and a wide gap. First the learned potential PET-MAD-S 1.6 quenched them from the melt at a median of about 60 K/ps, with springs to keep hot anions from pairing. r²SCAN, in an earlier build of our DFT code, then aged each by keeping whichever of over 100 local disturbances lowered it, and r²SCAN+rVV10 relaxed it to zero stress. This case tried 5 of them, with their atoms relaxed again in VASP.", "check_against_measurements": "This case has no verdict of its own. r²SCAN+rVV10's medians, with zero-point energy, were compared with measurements by marks that were set beforehand. For He, Ne, H₂, O₂, Ar and N₂ in plain, melt-quenched amorphous SiO₂ they're 0.07 eV from silica glass's heats of solution on average, and five bind too strongly. That passes the mark of 0.1 eV, but is 64% of their mean size, so it shows little more than that they're small. SiO₂ of ordinary density that was built by bond switching does the same.", "known_errors": "These are in r²SCAN+rVV10, with percentages of the values' mean size. A case's cells scatter by 0.12 eV (33%) on average, as a standard deviation, so a median of five is itself rough. In cells of 22 films, nearly all of light elements, eight k-points, relaxing at the final settings, or single points in a second code (our DFT code) each moved the value by at most 0.006 eV (under 2%) on average, as did eight copies of the cell with one molecule, in the learned potential. A harder search from another seed found a site more than 0.05 eV lower in 1 of 30 cells, by 0.38 eV (57% of that one).", "film_alone": {"atoms_in_a_cell": {"Nb": 30, "O": 75}, "density_g_per_cm3": 4.39, "median_gap_at_Γ_eV": {"r²SCAN+rVV10": 3.18, "rev-vdW-DF2": 2.82, "PBE0-D3(BJ)": 4.95, "r²SCAN": 3.19}}, "definitions": "A cell's energy of solution is that of moving one molecule or atom from the vacuum to the lowest site found in that cell, and is negative where it binds. The gas has to stay whole, with no new covalent bond, though it may bind to a metal's ion, and H₂O, NH₃, HF and H₂ to any cation. The potential relaxed it from dozens of starts in each cell, and r²SCAN+rVV10 from the lowest few of those. A real film also has rare sites that cells so small lack, which could hold the first of a gas more tightly. The gas's vibrations are harmonic, with the film held. One whose force constant is negative or under 0.05 eV/Å² is listed as soft, and is raised to that wherever it's used. The film's strain energy is that of its atoms as they stand, with the gas taken away, minus the relaxed film's. Two of the film's atoms count as bonded up to 0.33 Å beyond their covalent radii's sum, but not a metal to a metal, Si or Ge, nor two cations that only share an edge. A bond is listed as broken or made only if their distance also changes by more than 0.5 Å.", "cells_with_a_value": 5, "median_energy_of_solution_eV": {"r²SCAN+rVV10": -0.04, "rev-vdW-DF2": -0.03, "PBE0-D3(BJ)": -0.04, "r²SCAN": 0.02}, "methods_with_dispersion_agree": {"on_the_sign": true, "spread_eV": 0.01}, "r²SCAN+rVV10's_median_with_the_gas's_zero-point_energy_eV": -0.01, "by_cell": {"cell 1": {"energy_above_the_free_gas_eV": {"r²SCAN+rVV10": -0.04, "rev-vdW-DF2": -0.03, "PBE0-D3(BJ)": -0.04, "r²SCAN": 0.02}, "r²SCAN+rVV10": {"zero-point_energy_above_the_free_gas's_eV": 0.03, "gas's_wavenumbers_per_cm": [110, 150, 190], "nearest_contacts_Å": "He···O 2.80, He···O 2.81, He···O 2.86, He···O 2.92, He···O 2.96, He···O 2.97", "gas's_Bader_charge": -0.01, "from_its_centre_to_the_untouched_film's_nearest_atom_Å": 2.77, "film's_largest_move_Å": "O 0.03", "film's_strain_energy_eV": 0.0, "film's_bonds_changed": "none", "film's_atoms_within_4_Å_of_that_centre": "O 1.05 -2.59 -0.13; O -1.86 1.53 -1.44; O -1.38 0.98 2.30; O -2.83 -0.47 0.56; O 2.27 1.84 0.44; O 0.08 -1.67 2.46; O 2.93 -0.49 -0.64; O 1.00 1.59 -2.44; O -0.10 3.14 -0.15; Nb 1.56 2.79 -1.02; Nb -0.96 1.18 -3.06; O -0.86 -0.68 -3.26; O -1.61 -2.98 0.76; Nb 2.37 -2.17 -1.39; Nb 0.05 -3.28 1.35; O 1.42 -1.71 -2.87; Nb -0.60 -0.46 3.65; O -2.30 -2.43 -1.65; Nb -3.14 0.50 2.11; O 0.96 0.66 3.67"}}, "cell 2": {"energy_above_the_free_gas_eV": {"r²SCAN+rVV10": 0.0, "rev-vdW-DF2": 0.01, "PBE0-D3(BJ)": 0.01, "r²SCAN": 0.06}, "r²SCAN+rVV10": {"zero-point_energy_above_the_free_gas's_eV": 0.03, "gas's_wavenumbers_per_cm": [110, 160, 230], "nearest_contacts_Å": "He···O 2.68, He···O 2.70, He···O 2.74, He···O 2.87, He···O 2.96, He···O 3.02", "gas's_Bader_charge": -0.02, "from_its_centre_to_the_untouched_film's_nearest_atom_Å": 2.65, "film's_largest_move_Å": "O 0.03", "film's_strain_energy_eV": 0.01, "film's_bonds_changed": "none", "film's_atoms_within_4_Å_of_that_centre": "O -0.67 -2.42 0.91; O 0.53 2.38 1.16; O -0.31 1.23 -2.43; O 2.03 -2.01 0.20; O -2.12 1.31 1.60; O -2.61 -0.45 -1.46; O 2.21 -0.25 -2.15; Nb 0.91 -2.60 1.75; O 1.02 -1.18 2.96; Nb 1.62 1.60 -2.47; O 2.26 2.30 -0.96; O -1.62 2.88 -0.79; Nb -1.34 2.95 1.18; Nb -1.45 -0.42 -3.14; O -2.50 -1.28 2.21; O 3.37 0.94 1.09; Nb 3.08 -1.65 -1.27; Nb 2.43 2.61 1.16; O -1.25 -2.37 -2.76"}}, "cell 3": {"energy_above_the_free_gas_eV": {"r²SCAN+rVV10": -0.03, "rev-vdW-DF2": -0.02, "PBE0-D3(BJ)": -0.02, "r²SCAN": 0.03}, "r²SCAN+rVV10": {"zero-point_energy_above_the_free_gas's_eV": 0.03, "gas's_wavenumbers_per_cm": [110, 140, 200], "nearest_contacts_Å": "He···O 2.81, He···O 2.81, He···O 2.83, He···O 2.83, He···O 2.88, He···O 3.02", "gas's_Bader_charge": -0.01, "from_its_centre_to_the_untouched_film's_nearest_atom_Å": 2.78, "film's_largest_move_Å": "O 0.03", "film's_strain_energy_eV": 0.0, "film's_bonds_changed": "none", "film's_atoms_within_4_Å_of_that_centre": "O -0.53 2.71 -0.52; O 1.51 -2.36 -0.27; O 1.78 1.99 0.92; O -2.11 0.55 1.81; O -0.46 -1.51 -2.41; O -2.80 -0.50 -1.00; O -1.20 0.98 -2.71; O -1.41 -2.82 0.11; O 2.11 -1.08 2.15; O 1.68 1.98 -2.07; Nb 0.92 -2.54 -2.03; Nb 1.44 -2.79 1.59; Nb 0.60 3.33 1.00; Nb -3.46 0.45 0.62; O -0.83 2.78 2.23; O 2.30 -1.18 -2.59; O -0.05 -2.65 2.60; Nb -0.20 2.59 -2.67; O -3.18 2.08 -0.34; Nb -2.30 -0.54 -3.02; O 3.66 0.96 -0.99"}}, "cell 4": {"energy_above_the_free_gas_eV": {"r²SCAN+rVV10": -0.04, "rev-vdW-DF2": -0.05, "PBE0-D3(BJ)": -0.04, "r²SCAN": 0.0}, "r²SCAN+rVV10": {"zero-point_energy_above_the_free_gas's_eV": 0.02, "gas's_wavenumbers_per_cm": ["soft", 100, 130], "nearest_contacts_Å": "He···O 2.95, He···O 2.97, He···O 3.03, He···O 3.08, He···O 3.09, He···O 3.17", "gas's_Bader_charge": -0.01, "from_its_centre_to_the_untouched_film's_nearest_atom_Å": 2.95, "film's_largest_move_Å": "O 0.01", "film's_strain_energy_eV": 0.0, "film's_bonds_changed": "none", "film's_atoms_within_4_Å_of_that_centre": "O -0.64 0.60 -2.82; O 0.72 -2.20 1.86; O -1.91 1.38 1.90; O 0.51 2.46 1.78; O 1.13 -1.42 -2.50; O 2.35 1.08 -1.83; O -1.97 -1.58 2.23; O -3.55 0.20 0.00; O 0.62 3.36 -1.01; Nb -3.09 -0.03 1.79; Nb 1.40 0.35 -3.30; O -0.78 -3.31 -1.64; O -0.40 0.56 3.87"}}, "cell 5": {"energy_above_the_free_gas_eV": {"r²SCAN+rVV10": -0.05, "rev-vdW-DF2": -0.06, "PBE0-D3(BJ)": -0.06, "r²SCAN": -0.01}, "r²SCAN+rVV10": {"zero-point_energy_above_the_free_gas's_eV": 0.02, "gas's_wavenumbers_per_cm": [70, 80, 110], "nearest_contacts_Å": "He···O 3.06, He···O 3.10, He···O 3.13, He···O 3.15, He···O 3.16, He···O 3.21", "gas's_Bader_charge": -0.01, "from_its_centre_to_the_untouched_film's_nearest_atom_Å": 3.05, "film's_largest_move_Å": "O 0.01", "film's_strain_energy_eV": 0.0, "film's_bonds_changed": "none", "film's_atoms_within_4_Å_of_that_centre": "O -1.76 -2.50 0.16; O 2.59 1.02 1.38; O 1.49 -0.45 -2.72; O -2.43 0.34 -1.97; O -2.13 1.86 1.40; O -1.01 -1.71 -2.52; Nb -2.50 -1.60 -1.28; O 0.25 2.21 -2.46; O 0.17 -2.07 2.67; O -2.54 -0.90 2.31; O 0.34 3.03 2.05; O -0.55 3.83 -0.40; Nb 2.29 2.67 1.74"}}}, "run_times": ["r²SCAN+rVV10 relaxation and vibrations of the free gas, in VASP (1 atoms): 45 s on 16 vCPUs (AMD EPYC).", "single points in r²SCAN+rVV10, then rev-vdW-DF2, then r²SCAN, then PBE0-D3(BJ), in VASP, 16 runs (1 to 106 atoms): 185 to 6,304 s each on 16 vCPUs (AMD EPYC, Intel Xeon).", "r²SCAN+rVV10 relaxation of the film alone, in VASP, 5 runs (105 atoms): 845 to 1,860 s each on 16 vCPUs (AMD EPYC, Intel Xeon).", "the search for sites and paths with the learned potential PET-MAD-S 1.6, 5 runs (106 atoms): 980 to 1,878 s each on 16 vCPUs (AMD EPYC, Intel Xeon).", "r²SCAN+rVV10 relaxation of the gas at a site, in VASP, 20 runs (106 atoms): 304 to 2,334 s each on 16 vCPUs (AMD EPYC, Intel Xeon).", "r²SCAN+rVV10 search for the saddle at a top, in VASP, 16 runs (106 atoms): 387 to 2,957 s each on 16 vCPUs (AMD EPYC, Intel Xeon).", "r²SCAN+rVV10 relaxations from both sides of the highest top, in VASP, 5 runs (106 atoms): 1,804 to 4,957 s each on 16 vCPUs (AMD EPYC, Intel Xeon).", "single points in r²SCAN+rVV10, in VASP, 10 runs (105 atoms): 488 to 954 s each on 16 vCPUs (AMD EPYC, Intel Xeon).", "r²SCAN+rVV10 vibrations of the gas in the held film, in VASP, 10 runs (106 atoms): 545 to 1,214 s each on 16 vCPUs (AMD EPYC, Intel Xeon)."]}